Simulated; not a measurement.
{"formula": "LiTi2(PO4)3", "space_group": "R-3c", "property": "Bader charges", "method": {"name": "r²SCAN, with Bader's analysis of the density", "program": "our DFT code", "known_error": "In our tests on over 100 crystals, our DFT code's and VASP's mean charges of an element differed by 0.01 e in the median, and by about 0.3 e at most, in perchlorates, where our DFT code's match a calculation with all the electrons."}, "notes": ["A Bader charge is not an oxidation state: in a salt it's usually smaller, and in an alloy it also counts how the atoms share the space.", "Our own script averages the atoms' charges, and gives any maximum of the density on a bond between two like atoms of a non-metal or metalloid to those atoms.", "The remaining notes are on the crystal's structure and ground state.", "The gap in r²SCAN is typically 20 to 30% too narrow, by our tests."], "values": {"mean_charges_e": {"Li": 0.93, "Ti": 2.47, "P": 3.91, "O": -1.47}, "mean_basin_volumes_Å3": {"Li": 3.7, "Ti": 6.7, "P": 2.8, "O": 15.9}}, "structure": {"cell": {"a": 8.546, "c": 20.785}, "sites": [["Li", "6b", 0, 0, 0], ["Ti", "12c", 0, 0, 0.1409], ["P", "18e", 0.2909, 0, 0.25], ["O", "36f", 0.0009, 0.1878, 0.1899], ["O", "36f", 0.0233, 0.1879, 0.9203]], "relaxed_in": "r²SCAN", "starting_structure": "a measured one from the Crystallography Open Database"}, "ground_state": {"method": "r²SCAN", "program": "our DFT code", "energy_above_hull_meV_per_atom": 0, "magnetic_order": "none"}, "run_times": {"this_property": ["Our DFT code, r²SCAN single point with Bader charges (36 atoms, 108 k-points): 18 s on 16 vCPUs (AMD EPYC)."]}}